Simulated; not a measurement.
{"material": "amorphous SiO₂/largely crystalline HfO₂ with an oxide layer of 75% Cs and 25% Ga", "family": "dipole layers between amorphous silica and largely crystalline hafnia", "design": {"dopant": "Ga", "codopant": "Cs", "share": 75}, "added_cations_1e14_per_cm2": {"Cs": 5.44, "Ga": 1.81}, "method": "Learned potentials made this structure. NEP89 quenched the two films, and PET-MAD relaxed them, and then, with every mass set to 25 u, melted the middle of the stack at 5000 K, held it at 3200 K for 4.5 ps, cooled it to 1400 K in 9 ps and then to 100 K, and relaxed it. r²SCAN at 500 eV (PAW, Γ point, dipole correction) then relaxed it for up to 12 steps, towards 0.12 eV/Å. Atoms tagged 0 stayed where the potentials put them, and those tagged 2 moved as one body. The undoped stacks' and crystalline oxides' values were calculated beforehand in the DFT code, with the same PAW files. A threshold shift is the vacuum step of a blank, which is the same stack with a layer of HfO₂, less this stack's.", "check_against_measurements": "This method missed its check: for six elements, differences between mean shifts were 0.32 V off, where 0.25 was allowed and predicting no change gives 0.44. That supports a large change's direction, and not its size. The other quantities are unchecked. No measured shift was compared for Cs. No measured shift was compared for Ga.", "limits": "There is no silicon channel, gate metal or fixed charge, and the layer was put at the interface by hand. The potentials have no explicit long-range electrostatics. PET-MAD's energies favour large dipoles more than r²SCAN's do, so it probably exaggerates differences between layers. The slab's free faces can set its gap. The melt's height is fixed by an assumed volume for each oxide, which the added thickness mostly repeats.", "note": "This is one small glass. Its step scatters from glass to glass by 0.6 to 1.2 V, depending on the layer, so only the mean of many is a prediction. A state's shares are as the DFT code divides it among the atoms, and another division would give other shares.", "zero_of_the_shifts": "The blank only adds HfO₂ to HfO₂, which should shift nothing, yet its vacuum step lies 0.26 ± 0.05 V from that of the stack with no layer, for an unknown cause. So the zero of these shifts is unsure by about that much, and those from the blank were mostly more negative than the measured ones.", "threshold_shift_of_all_cells_V": {"mean": -1.679, "standard_error": 0.126, "cells": 123, "mean_from_the_stack_with_no_layer": -1.419}, "left_out_of_the_mean_because": "the gap was under 0.2 eV", "r2SCAN": {"vacuum_step_hafnia_less_silica_eV": -1.524, "slab_gap_eV": 0.18, "highest_filled_state_shares": {"O": 0.46, "Si": 0.15, "Hf": 0.07, "Ga": 0.01, "Cs": 0.31}, "lowest_empty_state_shares": {"O": 0.39, "Si": 0.0, "Hf": 0.6, "Ga": 0.0, "Cs": 0.0}, "threshold_shift_V": -0.12, "largest_force_left_eV_per_angstrom": 0.844, "dopants": {"Cs": {"effective_coordination_number": 5.01, "oxygen_bond_angstrom": 3.13, "share_of_its_oxygens_on_Si": 0.46, "share_of_its_oxygens_on_Hf": 0.5}, "Ga": {"effective_coordination_number": 3.91, "oxygen_bond_angstrom": 1.859, "share_of_its_oxygens_on_Si": 0.14, "share_of_its_oxygens_on_Hf": 0.71}}, "Si_O_Si_bridges": 47, "oxygens_on_one_Si": 2, "O_O_bonds": 1}, "structure_from_the_learned_potentials": {"cell_angstrom": [10.5, 10.5, 30.0], "elements": "O O O O O O Si Si Si O O O Si O Si Si Si Si O O O O O Si O O O Si O O Si O O O Si O O O Si O O Si O O O O O Si Si O Si O O O O O Si O O Si O Si O Si Si Si O O Si O O O O Hf Hf O Hf Hf O O Hf O O O Hf O O O O O O O Hf O Hf O O O O O Hf Hf O O O Hf Hf Hf O Hf O Hf O O O Hf O Hf O O O O O Hf O O O O O Hf O O Hf O Hf O O O Hf O O Hf Hf O Ga O O Cs Ga Cs Cs O Cs Cs O Cs O O", "tags": "11001100000011010001100001110101101101101100000100001011100001010101011112222112122221212122212121222122211211112112121221211112221211111111221211111111111111", "positions_angstrom": [[0.687, 5.289, 12.285], [2.899, 5.64, 10.734], [2.245, 6.961, 5.944], [9.739, 0.756, 5.158], [0.822, 1.444, 11.182], [6.919, 10.251, 10.292], [4.377, 3.445, 6.726], [8.325, 4.834, 6.506], [2.793, 5.748, 6.873], [3.972, 4.904, 6.093], [1.731, 2.239, 8.796], [9.006, 8.667, 5.485], [5.14, 0.325, 13.308], [4.407, 9.577, 12.527], [6.05, 4.673, 8.734], [7.745, 0.404, 11.552], [5.438, 9.182, 6.562], [8.047, 7.608, 6.282], [8.058, 1.578, 6.928], [3.108, 2.843, 10.844], [3.826, 8.007, 10.435], [2.16, 9.079, 7.695], [0.265, 2.458, 6.734], [9.608, 6.411, 8.517], [4.755, 3.789, 8.286], [7.147, 3.981, 9.71], [2.685, 6.796, 13.256], [0.463, 10.367, 11.096], [3.973, 8.956, 5.887], [8.619, 4.384, 11.836], [6.451, 1.424, 6.806], [7.818, 2.019, 11.418], [3.25, 4.208, 12.914], [10.213, 9.863, 7.365], [10.078, 4.897, 11.14], [0.402, 3.756, 10.347], [1.187, 9.284, 5.287], [5.392, 5.938, 9.6], [4.172, 3.155, 12.051], [9.506, 5.06, 7.619], [9.562, 6.061, 10.119], [2.401, 5.599, 12.332], [5.422, 9.258, 8.205], [1.712, 4.614, 7.344], [3.032, 2.526, 6.612], [6.487, 8.022, 6.156], [5.645, 2.652, 6.094], [3.825, 6.525, 9.721], [9.346, 2.083, 6.068], [3.34, 6.514, 8.185], [2.411, 8.58, 6.159], [6.914, 4.845, 7.353], [6.783, 0.145, 12.871], [8.411, 7.38, 7.891], [0.283, 9.569, 9.741], [9.351, 10.36, 11.734], [1.582, 2.623, 10.32], [0.404, 7.352, 8.288], [8.251, 6.157, 5.569], [1.647, 2.975, 7.367], [6.047, 0.08, 6.002], [3.516, 9.44, 11.168], [5.942, 1.275, 8.339], [7.285, 3.534, 11.24], [10.173, 9.781, 5.744], [5.609, 10.474, 9.256], [8.738, 3.546, 5.584], [4.228, 0.042, 10.147], [0.667, 8.96, 8.309], [5.741, 3.763, 11.828], [1.928, 9.72, 11.594], [4.514, 1.738, 12.737], [7.044, 6.446, 19.645], [2.095, 4.4, 23.31], [9.092, 4.393, 23.316], [0.343, 0.258, 23.018], [0.348, 6.983, 24.411], [7.549, 8.028, 20.71], [3.9, 0.866, 19.44], [7.346, 5.509, 23.031], [9.162, 0.243, 19.587], [7.346, 0.26, 23.025], [5.597, 5.839, 24.842], [0.327, 2.98, 22.827], [3.844, 1.73, 24.411], [9.132, 9.424, 21.212], [2.093, 0.59, 24.828], [9.156, 1.616, 21.029], [5.592, 3.028, 24.796], [2.123, 9.431, 21.095], [2.103, 8.283, 24.774], [3.862, 8.232, 22.823], [0.339, 1.731, 24.41], [2.398, 6.148, 17.701], [3.853, 6.985, 24.411], [3.815, 3.8, 19.119], [9.099, 8.28, 24.788], [8.816, 5.247, 17.182], [2.099, 5.843, 24.834], [2.086, 3.03, 24.777], [5.598, 9.645, 23.307], [0.375, 8.211, 20.737], [9.095, 0.585, 24.836], [3.847, 0.26, 23.016], [5.603, 8.281, 24.786], [7.359, 2.735, 20.733], [5.788, 0.066, 19.384], [5.598, 4.394, 23.319], [0.294, 9.394, 19.103], [3.862, 2.515, 20.742], [2.131, 4.075, 21.213], [5.571, 5.095, 19.265], [5.589, 0.585, 24.834], [0.392, 4.395, 19.256], [1.834, 6.901, 20.557], [7.342, 1.731, 24.418], [5.607, 0.062, 17.439], [9.094, 9.644, 23.309], [3.981, 8.365, 16.058], [9.101, 5.838, 24.84], [3.852, 2.981, 22.83], [9.018, 4.156, 21.1], [3.85, 5.507, 23.026], [1.973, 0.253, 19.048], [2.498, 0.355, 17.112], [5.631, 4.056, 21.149], [4.173, 6.245, 20.151], [9.085, 3.028, 24.794], [7.34, 2.978, 22.833], [2.096, 9.649, 23.303], [5.592, 9.033, 20.964], [0.344, 5.506, 23.025], [3.676, 8.076, 20.704], [1.978, 1.639, 20.683], [0.337, 2.855, 20.67], [5.155, 5.941, 17.504], [7.474, 1.298, 19.122], [0.195, 1.455, 18.946], [2.271, 5.256, 19.482], [9.346, 6.944, 20.478], [0.342, 8.23, 22.825], [7.35, 6.985, 24.418], [8.939, 5.307, 19.222], [7.352, 8.229, 22.828], [3.844, 7.291, 17.509], [4.92, 0.371, 14.864], [5.712, 1.508, 20.939], [10.467, 2.617, 13.918], [4.107, 10.14, 16.469], [7.155, 2.379, 16.545], [7.187, 7.83, 16.569], [7.584, 9.287, 19.185], [3.434, 3.826, 16.111], [6.722, 7.358, 11.856], [3.691, 8.716, 18.827], [1.078, 7.813, 15.548], [7.293, 3.929, 19.044], [9.545, 6.478, 17.664]]}, "structure_after_r2SCAN": {"cell_angstrom": [10.5, 10.5, 30.0], "elements": "O O O O O O Si Si Si O O O Si O Si Si Si Si O O O O O Si O O O Si O O Si O O O Si O O O Si O O Si O O O O O Si Si O Si O O O O O Si O O Si O Si O Si Si Si O O Si O O O O Hf Hf O Hf Hf O O Hf O O O Hf O O O O O O O Hf O Hf O O O O O Hf Hf O O O Hf Hf Hf O Hf O Hf O O O Hf O Hf O O O O O Hf O O O O O Hf O O Hf O Hf O O O Hf O O Hf Hf O Ga O O Cs Ga Cs Cs O Cs Cs O Cs O O", "tags": "11001100000011010001100001110101101101101100000100001011100001010101011112222112122221212122212121222122211211112112121221211112221211111111221211111111111111", "positions_angstrom": [[0.776, 5.372, 12.24], [2.978, 5.605, 10.662], [2.245, 6.961, 5.944], [9.739, 0.756, 5.158], [0.892, 1.34, 11.199], [6.989, 10.176, 10.194], [4.377, 3.445, 6.726], [8.325, 4.834, 6.506], [2.793, 5.748, 6.873], [3.972, 4.904, 6.093], [1.731, 2.239, 8.796], [9.006, 8.667, 5.485], [5.33, 0.272, 13.272], [4.524, 9.544, 12.55], [6.05, 4.673, 8.734], [7.844, 0.351, 11.424], [5.438, 9.182, 6.562], [8.047, 7.608, 6.282], [8.058, 1.578, 6.928], [3.171, 2.698, 10.874], [3.959, 7.988, 10.431], [2.16, 9.079, 7.695], [0.265, 2.458, 6.734], [9.608, 6.411, 8.517], [4.755, 3.789, 8.286], [7.155, 3.979, 9.682], [2.931, 6.758, 13.147], [0.533, 10.236, 11.225], [3.973, 8.956, 5.887], [8.688, 4.32, 11.811], [6.451, 1.424, 6.806], [7.887, 1.96, 11.184], [3.299, 4.171, 12.858], [10.213, 9.863, 7.365], [10.138, 4.87, 11.142], [0.508, 3.708, 10.431], [1.187, 9.284, 5.287], [5.448, 5.96, 9.556], [4.232, 3.056, 12.07], [9.506, 5.06, 7.619], [9.623, 6.001, 10.087], [2.485, 5.578, 12.249], [5.422, 9.258, 8.205], [1.712, 4.614, 7.344], [3.032, 2.526, 6.612], [6.487, 8.022, 6.156], [5.645, 2.652, 6.094], [3.904, 6.538, 9.7], [9.346, 2.083, 6.068], [3.34, 6.514, 8.185], [2.411, 8.58, 6.159], [6.914, 4.845, 7.353], [6.892, 0.203, 12.757], [8.411, 7.38, 7.891], [0.423, 9.554, 9.756], [9.359, 10.276, 11.629], [1.622, 2.512, 10.36], [0.404, 7.352, 8.288], [8.251, 6.157, 5.569], [1.647, 2.975, 7.367], [6.047, 0.08, 6.002], [3.632, 9.41, 11.177], [5.942, 1.275, 8.339], [7.362, 3.472, 11.191], [10.173, 9.781, 5.744], [5.672, 10.454, 9.263], [8.738, 3.546, 5.584], [4.333, 0.042, 10.19], [0.667, 8.96, 8.309], [5.799, 3.634, 11.806], [2.082, 9.639, 11.586], [4.549, 1.7, 12.932], [8.433, 5.565, 19.51], [3.506, 3.547, 23.081], [10.504, 3.54, 23.087], [1.755, -0.595, 22.79], [1.76, 6.13, 24.183], [8.942, 7.197, 20.469], [5.304, 0.043, 19.273], [8.758, 4.656, 22.803], [10.542, -0.577, 19.289], [8.758, -0.594, 22.796], [7.009, 4.986, 24.614], [1.739, 2.127, 22.599], [5.256, 0.877, 24.182], [10.522, 8.601, 20.972], [3.505, -0.263, 24.6], [10.526, 0.783, 20.765], [7.003, 2.175, 24.567], [3.53, 8.584, 20.881], [3.515, 7.43, 24.546], [5.274, 7.379, 22.594], [1.751, 0.878, 24.182], [3.765, 5.343, 17.506], [5.265, 6.132, 24.182], [5.214, 2.962, 18.873], [10.51, 7.427, 24.56], [10.237, 4.515, 16.972], [3.511, 4.99, 24.606], [3.498, 2.177, 24.549], [7.01, 8.792, 23.078], [1.755, 7.359, 20.513], [10.506, -0.268, 24.607], [5.259, -0.594, 22.788], [7.015, 7.428, 24.557], [8.742, 1.895, 20.473], [7.182, -0.781, 19.123], [7.009, 3.541, 23.09], [1.682, 8.546, 18.908], [5.295, 1.702, 20.518], [3.539, 3.261, 20.995], [6.956, 4.265, 18.954], [7.001, -0.268, 24.605], [1.791, 3.555, 19.04], [3.234, 6.068, 20.332], [8.754, 0.878, 24.189], [6.879, -0.831, 17.186], [10.506, 8.791, 23.08], [5.234, 7.633, 15.777], [10.513, 4.985, 24.611], [5.264, 2.128, 22.601], [10.421, 3.316, 20.886], [5.262, 4.654, 22.798], [3.359, -0.615, 19.038], [3.744, -0.496, 17.107], [7.028, 3.212, 20.911], [5.576, 5.369, 19.947], [10.497, 2.175, 24.565], [8.752, 2.125, 22.604], [3.508, 8.796, 23.074], [6.993, 8.191, 20.747], [1.756, 4.653, 22.797], [5.088, 7.192, 20.469], [3.406, 0.822, 20.587], [1.738, 2.018, 20.445], [6.573, 5.29, 17.312], [8.826, 0.461, 18.862], [1.653, 0.637, 18.82], [3.678, 4.432, 19.243], [10.742, 6.103, 20.274], [1.754, 7.378, 22.597], [8.762, 6.132, 24.189], [10.317, 4.474, 19.008], [8.764, 7.376, 22.599], [5.159, 6.499, 17.196], [5.341, 0.144, 14.848], [7.127, 0.654, 20.729], [11.092, 3.027, 14.141], [5.284, 9.392, 16.299], [8.105, 1.428, 16.041], [8.638, 7.058, 16.19], [8.957, 8.435, 18.938], [3.874, 2.381, 16.095], [5.814, 6.738, 13.137], [5.066, 7.859, 18.625], [2.049, 7.737, 15.576], [8.686, 3.097, 18.795], [10.894, 5.741, 17.517]]}, "run_times": ["melt and quench of 2 cells with the learned potential PET-MAD, 64 runs (158 atoms): 3,193 to 6,081 s each on 4 vCPUs (AMD EPYC).", "r²SCAN relaxation, 125 runs (158 atoms): 126 to 1,366 s each on 16 vCPUs (AMD EPYC, Intel Xeon).", "HSE06 single point, 4 runs (158 atoms): 643 to 978 s each on 16 vCPUs (AMD EPYC, Intel Xeon)."]}